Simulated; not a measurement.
{"formula": "CsCdF3", "space_group": "Pm-3m", "property": "electronic permittivity and Born charges", "method": {"name": "HSE06 perturbation theory, with the ions held, on the structure from r²SCAN", "program": "dft", "known_error": "In our tests of HSE06 on 19 crystals without moments, the electronic permittivity was typically 2% from the measured one, and at worst 35% too low."}, "notes": ["The indices and the reflectance, at normal incidence, hold well below the gap and above the vibrations, and the polarisability is by Clausius and Mossotti's relation.", "Tensors have x along a and y in the plane of a and b, and a Born tensor is that of the atom at its site's listed position, with a row for each direction of the field.", "The structure's stability wasn't tested in HSE06.", "The remaining notes are on the crystal's structure and ground state.", "The gap of a halide in r²SCAN is typically 25 to 35% too narrow, by our tests."], "structure": {"cell": {"a": 4.476}, "sites": [["Cs", "1a", 0, 0, 0], ["Cd", "1b", 0.5, 0.5, 0.5], ["F", "3c", 0, 0.5, 0.5]], "relaxed_in": "r²SCAN", "starting_structure": "a calculated one from the Materials Project"}, "values": {"electronic_permittivity": 2.42, "refractive_index": 1.56, "principal_refractive_indices": [1.556, 1.556, 1.556], "birefringence": 0.0, "reflectance_below_the_gap": 0.047, "electronic_polarisability_Å3_per_formula_unit": 6.88, "electronic_permittivity_tensor": [[2.42, 0, 0], [0, 2.42, 0], [0, 0, 2.42]], "born_charges_e": [{"site": "Cs", "mean": 1.34}, {"site": "Cd", "mean": 2.46}, {"site": "F", "mean": -1.27, "tensor": [[-1.72, 0, 0], [0, -1.04, 0], [0, 0, -1.04]]}]}, "ground_state": {"method": "r²SCAN", "program": "dft", "energy_above_hull_meV_per_atom": 0, "magnetic_order": "none"}, "run_times": {"this_property": ["HSE06 single point (5 atoms, 32 k-points): 6 s on 16 vCPUs (AMD EPYC).", "HSE06 DFPT permittivity and Born charges with their ground state (5 atoms, 32 k-points, further k-points of its own for the field's response): 15 s on 16 vCPUs (AMD EPYC).", "Together these used 5.6 vCPU-minutes."]}}